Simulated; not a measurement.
{"property": "adsorption energy", "adsorbate": "RuO4", "adsorbate_name": "ruthenium tetroxide", "adsorbate_formula": "O4Ru", "surface": "α-quartz SiO₂(0001) with 9.7 geminal silanols per nm²", "series": ["Adsorption of RuO4 on hydroxylated SiO₂, changing its form and face"], "definition": "The energy of the slab with one adsorbate, less those of the relaxed clean slab and the free adsorbate, so that a negative one means binding. It has no zero-point, thermal or spin–orbit term.", "method": "Plane-wave PAW DFT, with a dipole correction and Gaussian smearing of 0.01 eV, extrapolated to none. r²SCAN+rVV10 relaxed the slabs at a cutoff of 570 eV with the Γ point. rev-vdW-DF2, RPBE-D3, HSE06-D3 and ωB97M-V are self-consistent single points on those structures, at 510 eV (570 for ωB97M-V). D3 is the dftd3 library's, with zero damping for RPBE and Becke–Johnson damping for HSE06. The free adsorbate is in a box, at Γ. The DFT code's cutoffs are the middle of a smooth edge, and its single points have its search for lower electronic states. The slab's runs have no spin, and that with the adsorbate was tested for a magnetic state.", "slab": "The slab was cut from the bulk crystal, with five planes of Si. Its lowest layers are held at the bulk's places, and their cut bonds are capped with OH. Its top was annealed with the learned potential PET-MAD-S 1.6, and r²SCAN+rVV10 then chose among several forms. Its cell has 35 Si, 84 O and 28 H, and one adsorbate on one side, which is 0.70 per nm².", "search": "The learned potential PET-MAD with D3 and another learned potential proposed poses from 208 starts and 48 further moves. DFT took a few steps in 10 trials, and went on to relax 4. The search was for the whole molecule, and didn't look for its reactions, whose products may lie much lower. Starts were put in contact, so a barrier may lie between the gas and a structure here.", "known_errors": "Against 14 measured energies of small molecules on hydroxylated silica, r²SCAN+rVV10 failed our check. It missed them by 0.51 eV on average (95% of their mean), mostly binding too strongly, and changes between like cases by 0.30 eV (326%). The other methods' errors in the energies were 83% in rev-vdW-DF2, 78% in RPBE-D3, 101% in HSE06-D3 and 93% in ωB97M-V. All but one of those cases set a powder against the best site of a small patch of glass, which has deep hollows and strained Si. They leave out additions across a Si–O bond, by a rule made after the first results. On quartz, the one crystal, r²SCAN+rVV10's error was 5%. None of those adsorbates had Ru. In 76 adsorptions of molecules on silicon and, less often, its oxide and nitride, mostly weak ones, the mean differences from our values corrected to CCSD(T) were 8% (0.05 eV) for r²SCAN+rVV10, 10% for rev-vdW-DF2, 12% for ωB97M-V, 15% for RPBE-D3 and 17% for HSE06-D3. In 70 random cases, two searches that were at least as thorough as this one differed by over 0.05 eV in five (by up to 1.2 eV, or about 50%), and in a sixth only one of them found a minimum with the molecule whole. So a lower structure is missed in a few per cent or more. In 25 cases, 1.3 to 2 times the area moved the energy by 0.02 eV on average (1%), and 0.19 at most. In 27 cases on nine crystalline faces, a slab half as thick again moved it by 0.01 eV on average (1%) and 0.08 at most, but on rutile TiO₂(110) the thickness moved it by up to 0.3 eV (12%).", "adsorption_energy_eV": {"r²SCAN+rVV10": -0.4, "rev-vdW-DF2": -0.27, "RPBE-D3": -0.34, "HSE06-D3": -0.38, "ωB97M-V": -0.37}, "agreement": "The 5 functionals agree on the sign. They span 0.13 eV, or 32% of r²SCAN+rVV10's value.", "in_r²SCAN+rVV10": {"geometry": {"about": "A bond here is a distance within 0.4 Å of the sum of two covalent radii, or 0.3 Å with H.", "binding": "No atom of it is within bonding distance of the surface, and it has no ordinary hydrogen bond.", "pair_that_comes_nearest_to_a_bond_ang": {"adsorbate Ru to surface O": 3.11}, "height_of_its_lowest_O_over_the_outermost_O_ang": 1.48, "its_most_changed_bonds_free_and_adsorbed_ang": {"Ru–O": [[1.682, 1.69], [1.682, 1.68], [1.682, 1.681], [1.682, 1.682]]}, "largest_move_in_the_slab_but_for_H_ang": {"O": 0.04}, "shortest_distance_to_its_periodic_images_ang": 10.32}, "parts_of_the_energy_eV": {"straining_the_slab": 0.01, "straining_the_adsorbate": 0.01, "joining_the_two_in_those_shapes": -0.42}, "rVV10's_term_within_the_whole_eV": -0.21, "bader_charges_e": {"net_on_the_adsorbate's_atoms": -0.02}, "dipole_of_the_free_adsorbate_debye": 0.0, "shift_of_the_vacuum_level_on_adsorption_eV": 0.0, "vibrations": {"about": "Harmonic and unscaled. The slab is fixed. Modes against the surface are rough, and those under 100 cm⁻¹ aren't listed.", "free_per_cm": [987, 986, 986, 966, 363, 363, 363, 336, 336], "adsorbed_per_cm": [985, 984, 976, 958, 366, 365, 355, 336, 335], "change_of_zero_point_energy_on_adsorption_eV": 0.02}, "structure": {"about": "In Å, from the slab's nearest atom, with z along the outward normal.", "cell_ang": [[12.878, 0.0, 0.0], [-6.439, 11.153, 0.0], [0.0, 0.0, 26.0]], "adsorbate": ["Ru -3.38 0.07 2.75", "O -4.58 1.25 2.71", "O -4.08 -1.46 2.76", "O -2.35 0.24 1.43", "O -2.49 0.26 4.16"], "nearest_atoms_of_the_slab": ["H 0.00 0.00 0.00", "H -4.61 1.58 -0.05", "H -1.28 -1.95 0.08", "H -2.20 2.79 0.08", "O -2.76 -0.20 -1.46", "O -4.93 -0.21 0.07", "O -0.32 -1.78 0.09", "Si -4.00 -1.10 -0.95", "O -3.26 -2.34 -0.23", "O -4.19 2.44 -0.24", "O -1.25 3.00 0.08", "O 0.42 0.85 -0.22", "H -3.67 -3.21 -0.03", "H -5.89 -0.40 0.05", "Si -0.33 2.10 -0.93"]}}, "orbital_levels_from_the_vacuum_eV": {"about": "A thin slab's edges differ from a thick crystal's, and may be those of either face. An empty level within 1.2 eV of the vacuum is left out.", "r²SCAN+rVV10": {"clean_slab_over_the_whole_zone": {"highest_filled": -8.37, "lowest_empty": -1.91}, "free_adsorbate": {"highest_filled": -9.23, "lowest_empty": -5.73}, "with_the_adsorbate_on_the_mesh": {"highest_filled": -8.38, "lowest_empty": -5.79, "shares_of_those_on_the_adsorbate": [0.0, 0.99]}}, "HSE06": {"clean_slab_over_the_whole_zone": {"highest_filled": -9.29, "lowest_empty": -1.64}, "free_adsorbate": {"highest_filled": -10.05, "lowest_empty": -5.56}, "with_the_adsorbate_on_the_mesh": {"highest_filled": -9.29, "lowest_empty": -5.59, "shares_of_those_on_the_adsorbate": [0.0, 0.99]}}}, "runs_below": "They are those on the slab with its adsorbate, and any that ran out of memory. The references' had like inputs, and are left out with their warnings. The first steps were stopped after six on purpose, which the DFT code can call a failure.", "run_times": ["relaxations with a learned potential, and not DFT (152 atoms): 28 s on one shared H100.", "search for poses with the learned potential PET-MAD-S 1.6.0 and D3 (152 atoms): 2,515 s on 16 vCPUs (AMD EPYC).", "r²SCAN+rVV10 first steps from several poses in the DFT code, 3 runs (152 atoms): 131 to 288 s each on 8 vCPUs (AMD EPYC).", "r²SCAN+rVV10 relaxation, 2 runs (152 atoms): 75 to 77 s each on 8 vCPUs (AMD EPYC).", "r²SCAN+rVV10 forces at displaced structures, for vibrations, in the DFT code (152 atoms): 863 s on 8 vCPUs (AMD EPYC).", "r²SCAN+rVV10 single point, 2 runs (152 atoms): 225 to 305 s each on 8 vCPUs (AMD EPYC).", "rev-vdW-DF2 and RPBE single points (152 atoms): 37 s on 8 vCPUs (AMD EPYC).", "HSE06 single point (152 atoms): 12 s on one H200.", "ωB97M-V single point (152 atoms): 25 s on one H200."]}